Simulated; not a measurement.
{"formula": "CsGeB3O7", "space_group": "Pna2_1", "property": "spontaneous polarisation and its reversal", "method": {"name": "r²SCAN, by the Berry phase along a path from a relaxed non-polar structure, at 0 K", "program": "The DFT code, with our own scripts for that structure, the path, the branch and the barrier", "known_error": "In our tests on 22 ferroelectric phases, the polarisation at 0 K was typically 28% from the one measured at finite temperature and usually too high, by half or more in all five with barriers under 5 meV per atom. At worst it was 6.6 times the measured one in SrBi₂Ta₂O₉ and 3.5 times in Sn₂P₂S₆, or 1.9 and 2.3 times other published values, which we took up only after seeing those misses. No measurement tests the barrier or the field."}, "notes": ["The polarisation is the change from the reference, a non-polar structure halfway to the reversed crystal, on the one branch that the Berry phase follows over 8 points of a path from there to the crystal, which are interpolated and not relaxed. It is the charge that this route carries, and one that moves other atoms, or turns whole molecules, can give another size or the opposite sign.", "The reference was relaxed with its symmetry held, and is given with its own axes, origin and order of sites.", "The reference is the top of the path. Another route could be easier.", "Of two far references that were found, DFT was given only the one that a learned potential, PET-OMat, chose after relaxing each itself. No value here is the potential's.", "References were sought only in the crystal's primitive cell. An antipolar order that needs a larger cell wasn't tried, and could lie far lower, even below the crystal.", "The remaining notes are on the crystal's structure and ground state.", "The gap in r²SCAN is typically 20 to 30% too narrow, by our tests."], "caution": "Some of these results are doubtful; see the notes after them.", "values": {"spontaneous_polarisation_μC_per_cm2": 1.2, "switching_barrier_upper_bound_meV_per_atom": 30.0, "polar_well_depth_upper_bound_meV_per_atom": 30.0, "ideal_switching_field_upper_bound_MV_per_cm": null, "its_components_along_the_axes_μC_per_cm2": {"c": 1.2}, "quanta_between_branches_μC_per_cm2": {"c": 17.0}, "shifts_along_the_polarisation_Å": {"Cs": 0.03, "Ge": -0.06, "B1": -0.3, "B2": 0.23, "B3": 0.19, "O1": -0.1, "O2": -0.12, "O3": -0.57, "O4": -0.46, "O5": 0.49, "O6": 0.39, "O7": 0.37}, "reference_band_gap_eV": 5.29, "reference_energy_above_the_crystal_meV_per_atom": 30.0, "reference_structure": {"space_group": "Pnma", "cell": {"a": 9.461, "b": 7.325, "c": 9.865}, "sites": [["Cs", "4c", 0.0192, 0.25, 0.1709], ["Ge", "4c", 0.2514, 0.25, 0.5992], ["B", "4c", 0.4841, 0.25, 0.7795], ["B", "8d", 0.1595, 0.5876, 0.4547], ["O", "4c", 0.138, 0.25, 0.7356], ["O", "4c", 0.3086, 0.25, 0.0215], ["O", "4c", 0.4289, 0.25, 0.6413], ["O", "8d", 0.0643, 0.5843, 0.3526], ["O", "8d", 0.2343, 0.0648, 0.4883]]}}, "structure": {"cell": {"a": 9.58, "b": 9.855, "c": 7.018}, "sites": [["Cs", "4a", 0.0035, 0.1723, 0], ["Ge", "4a", 0.2275, 0.3891, 0.4876], ["B", "4a", 0.0411, 0.718, 0.9531], ["B", "4a", 0.1517, 0.5644, 0.1919], ["B", "4a", 0.1733, 0.509, 0.8612], ["O", "4a", 0.0744, 0.6741, 0.1477], ["O", "4a", 0.0932, 0.6159, 0.8129], ["O", "4a", 0.1043, 0.8507, 0.9147], ["O", "4a", 0.1095, 0.2625, 0.4307], ["O", "4a", 0.1856, 0.5459, 0.3802], ["O", "4a", 0.1997, 0.4767, 0.0523], ["O", "4a", 0.2356, 0.4222, 0.7346]], "relaxed_in": "r²SCAN", "starting_structure": "a measured one from the Crystallography Open Database"}, "ground_state": {"method": "r²SCAN", "program": "dft", "energy_above_hull_meV_per_atom": 0, "magnetic_order": "none"}, "notes_on_the_results": {"notes": ["The shifts of the crystal's sites run from the reference to the crystal, and are measured from the mean of the O atoms. The largest shift in any direction is 0.96 Å, of O.", "No switching field is given, since the polarisation, as interpolated over 4 even steps, grows only slowly along part of the path, or falls there.", "The path has a gap at every point that was calculated.", "The search went on to far references, which take a large shear, or a shift of over 1.2 Å for some atom or 0.56 Å as a root mean square. Their paths' values are printed only for comparison, since a real crystal may well not switch by so long a route.", "A far one, in space group Pnna, lies 377 meV per atom above the crystal. Its unrelaxed path's barrier is 1126 meV per atom, and it carries 1.2 μC/cm²."]}, "run_times": {"this_property": ["r²SCAN relaxation, 5 runs (48 atoms): from 16 s (18 k-points, 2 steps) to 83 s (16 k-points, 20 steps) on 16 vCPUs (Intel Xeon), summing to 4.1 min.", "r²SCAN single point, 3 runs (48 atoms): from 10 s (60 k-points) to 34 s (72 k-points) on 16 vCPUs, summing to 64 s.", "r²SCAN single point with band energies, 4 runs (48 atoms): from 19 s (18 k-points, bands at 4 k-points) to 43 s (16 k-points, bands at 47 k-points) on 16 vCPUs, summing to 1.8 min.", "r²SCAN single point with Berry-phase polarisation, 29 runs (48 atoms): from 19 s (36 k-points) to 54 s (48 k-points) on 16 vCPUs, summing to 17 min.", "The learned potential PET-OMat, screening of polarisation-switching paths (48 atoms, 2 paths): 55 s on 4 vCPUs (AMD EPYC).", "Together these used 6.3 vCPU-hours."]}}